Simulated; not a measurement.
{"formula": "Mg2Pd5ZnB2", "space_group": "P4/mbm", "property": "Bader charges", "method": {"name": "r²SCAN, with Bader's analysis of the density", "program": "our DFT code", "known_error": "In our tests on over 100 crystals, our DFT code's and VASP's mean charges of an element differed by 0.01 e in the median, and by about 0.3 e at most, in perchlorates, where our DFT code's match a calculation with all the electrons."}, "notes": ["A Bader charge is not an oxidation state: in a salt it's usually smaller, and in an alloy it also counts how the atoms share the space.", "Our own script averages the atoms' charges, and gives any maximum of the density on a bond between two like atoms of a non-metal or metalloid to those atoms.", "Electrons between the atoms, as in an electride, count as an atom's unless the density has a maximum there."], "values": {"mean_charges_e": {"Mg": 1.63, "Pd": -0.69, "Zn": 0.3, "B": -0.06}, "mean_basin_volumes_Å3": {"Mg": 5.6, "Pd": 18.8, "Zn": 12.3, "B": 8.3}}, "structure": {"cell": {"a": 9.332, "c": 3.08}, "sites": [["Mg", "4g", 0.1751, 0.6751, 0], ["Pd", "2c", 0, 0.5, 0.5], ["Pd", "8j", 0.0727, 0.2157, 0.5], ["Zn", "2a", 0, 0, 0], ["B", "4g", 0.3738, 0.8738, 0]], "relaxed_in": "r²SCAN", "starting_structure": "a calculated one from the Alexandria database"}, "ground_state": {"method": "r²SCAN", "program": "our DFT code", "energy_above_hull_meV_per_atom": 78, "magnetic_order": "none"}, "run_times": {"this_property": ["Our DFT code, r²SCAN single point with Bader charges (20 atoms, 324 k-points): 18 s on 16 vCPUs (Intel Xeon)."]}}